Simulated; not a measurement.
{"material": "amorphous Si₄O₅N₂", "defect": "interstitial Cl", "method": "These results are calculated by density functional theory, in the hybrid HSE06 unless a key names another functional. The film is modelled by 6 periodic cells, with no surface, which were chosen from 32 for a low energy, a wide gap and few dangling bonds. First learned NEP potentials quenched them from the melt at about 4 K/ps and a chosen density, with springs against gas molecules, and the learned PET-MAD-S 1.6 annealed those. r²SCAN then aged each by keeping whichever of over 100 local disturbances lowered it, and r²SCAN+rVV10 relaxed it to zero stress. Plain r²SCAN then relaxed its atoms once more. Each site is a random hollow of a cell. The film only relaxes about the defect, and isn't melted or annealed with it, so an impurity that was there during growth may be bonded otherwise. The search can move the defect by a bond or more, and to another place at each charge. Our plane-wave PAW DFT code relaxed each charge at fixed volume and spin, first in r²SCAN (500 eV) from distorted starts and from the neighbouring charges' structures, and then in HSE06 (450 eV) from the best of those, at the k-point (¼, ¼, ¼), with Γ too for the band edges. Spin–orbit coupling and zero-point motion are left out. Charged cells have Kumagai and Oba's correction, and vertical levels that of Gake et al., both in our own code, with the film's dielectric constants from perturbation theory in r²SCAN, at Γ in one to three of its cells.", "known_error": "In our tests, mostly on vacancies, H and main-group guests in oxides and nitrides, a site's thermodynamic level in HSE06 moved by 0.05 eV in VASP at the same structures (root mean square), by 0.2 in a cell four times as large, and by 0.2 with 60% more starts, which moved a mean of six sites by 0.1. Most hardly moved, and a few by 1 eV or more. Those starts moved HSE06's vertical levels by 0.4 eV, and formation energies in both HSE06 and r²SCAN by 0.2, apart from two sites in Si₃N₄. Where we compared them, HSE06's gaps of such cells lay from about 1.5 eV under measured ones (SiO₂ and AlN) to about 1 over (Nb₂O₅), so whether a level near an edge is in a real film's gap isn't settled.", "check_against_measurements": "We found no measured level of an identified defect in an amorphous nitride. In HSE06, eleven vertical levels in amorphous oxides were 0.9 eV from measured absorption, photoemission and detrapping energies (root mean square), which misses our bar of 0.6, though an absorption also has the attraction that these leave out. The error in a change was 1.2 eV, against 2.1 for predicting none. HSE06's thermodynamic levels in two silicate glasses failed against redox potentials in melts: under 80% of pairs were in order, and changes were worse than predicting none. A melt compensates each charge and these cells don't, and the errors follow the defect's charge, by about 1 eV for each unit.", "warnings": ["Some of these results are doubtful; see the notes after them."], "definitions": "A level is the Fermi level at which two relaxed charges are equal in energy, whatever barrier lies between them. A vertical level keeps the atoms of its first charge, and has no attraction between electron and hole. Each method's edges are its own highest filled and lowest empty levels of the same cell with nothing added. They can be tail states, and they and the film's own traps can lie on the miscoordinated atoms that a fast quench leaves. U is the level at which a charge gains an electron less that at which it loses one. It is given only at sites where every carrier is on or beside the defect, so its mean needn't be the difference of the mean levels. A carrier counts as spread if under about half of it lies in a sphere of 15 atoms' volume. So small a cell can't hold a shallow, hydrogen-like state. A state with no unpaired electron is spin-restricted. Each method has its own state of each charge, which is the lowest that it found, except that one with a spread carrier has to be 0.7 eV lower to count, and one with a carrier trapped elsewhere 0.5 eV. Charges that weren't tried can be lower, as the film itself can trap further carriers. A bond is any contact within 0.45 Å of the covalent radii's sum that no third atom bridges at over 80°. Formation energies have the Fermi level at the method's own valence edge, and exchange atoms with Cl₂ molecules. They leave out what the glass itself gained, where undoing the defect shows a gain. An atom's spin or share is that in its Voronoi cell.", "charges_tried": ["+1", "0", "−1"], "site": "6 of 6", "place_angstrom": [6.98, 4.31, 2.17], "the_host_cells_atoms_by_number_of_bonds_in_r2scan": {"N": {"2": 1, "3": 19}, "O": {"2": 50}, "Si": {"3": 1, "4": 39}}, "structure_before_relaxing_made_from_the_r2scan_host": {"lattice_angstrom": [[11.639, 0.125, -0.219], [0.125, 11.409, -0.137], [-0.219, -0.137, 11.221]], "positions_angstrom": {"N1": [8.12, 10.41, 4.03], "N2": [9.36, 0.56, 6.52], "N3": [5.11, 6.68, 9.82], "N4": [4.92, 9.62, 1.82], "N5": [10.39, 4.58, 4.05], "N6": [7.69, 3.04, 0.42], "N7": [8.94, 5.2, 1.93], "N8": [-0.1, 7.8, 9.24], "N9": [3.77, 2.01, 8.81], "N10": [6.03, 2.82, 7.15], "N11": [2.62, 10.43, 1.35], "N12": [6.72, 1.04, 2.52], "N13": [0.15, 7.5, 0.45], "N14": [10.82, 1.34, 8.37], "N15": [5.14, 2.8, 1.83], "N16": [5.77, 8.65, 4.25], "N17": [9.09, 8.79, 10.3], "N18": [6.52, 9.17, 8.76], "N19": [7.24, 10.09, 6.27], "N20": [10.32, 3.21, 6.05], "O21": [1.63, 0.79, 9.92], "O22": [9.0, 10.52, 8.47], "O23": [10.14, 2.74, 1.54], "O24": [1.78, 6.83, 2.58], "O25": [3.99, 0.15, 11.02], "O26": [11.39, 1.98, 3.76], "O27": [6.8, 8.66, 0.02], "O28": [10.94, 6.97, 2.81], "O29": [6.47, 1.94, 9.36], "O30": [1.51, 8.33, 7.02], "O31": [6.81, 4.61, 9.1], "O32": [7.72, 3.83, 5.15], "O33": [6.71, 7.11, 2.31], "O34": [9.65, 4.24, 10.77], "O35": [1.25, 3.5, 5.06], "O36": [3.26, 4.7, 9.05], "O37": [4.26, 7.05, 2.67], "O38": [3.21, 3.71, 6.64], "O39": [8.88, 7.87, 1.41], "O40": [0.13, 2.66, 10.81], "O41": [3.54, 6.96, 7.78], "O42": [3.2, 2.75, 0.05], "O43": [8.24, 10.43, 1.23], "O44": [1.72, 5.82, 6.23], "O45": [9.09, 5.71, 6.29], "O46": [4.17, 9.08, 10.32], "O47": [1.31, 2.94, 8.44], "O48": [11.62, 4.85, 1.42], "O49": [5.34, 0.11, 7.84], "O50": [7.44, 6.06, 0.03], "O51": [4.67, 9.39, 6.62], "O52": [8.29, 7.85, 5.11], "O53": [3.16, 5.06, 4.18], "O54": [0.12, 10.09, -0.1], "O55": [5.31, 2.63, 4.48], "O56": [4.01, 0.62, 3.23], "O57": [0.45, 9.22, 2.4], "O58": [0.14, 0.42, 1.9], "O59": [3.25, 4.86, 1.61], "O60": [8.62, 7.87, 7.78], "O61": [3.39, 7.6, 5.29], "O62": [9.38, 0.69, 2.84], "O63": [10.71, 7.83, 6.32], "O64": [7.2, 1.27, 5.3], "O65": [5.22, 4.52, -0.13], "O66": [11.38, 10.12, 7.49], "O67": [0.38, 5.12, 10.25], "O68": [3.37, 9.87, 4.19], "O69": [2.34, 6.84, 10.17], "O70": [8.63, 2.96, 8.0], "Si71": [11.46, 4.39, -0.17], "Si72": [0.51, 1.89, 9.44], "Si73": [4.17, 3.78, 0.84], "Si74": [3.1, 5.95, 2.8], "Si75": [10.68, 1.49, 2.4], "Si76": [2.38, 4.53, 5.5], "Si77": [6.56, 2.73, 5.54], "Si78": [10.83, 8.68, 10.42], "Si79": [4.06, 10.2, 0.36], "Si80": [3.13, 1.33, 10.28], "Si81": [7.97, 6.51, 1.48], "Si82": [9.78, 2.12, 7.2], "Si83": [5.96, 10.03, 7.37], "Si84": [7.32, 9.12, 4.83], "Si85": [7.12, 3.17, 8.47], "Si86": [9.25, 4.4, 5.37], "Si87": [10.52, 5.41, 2.57], "Si88": [3.54, 6.28, 9.24], "Si89": [11.34, 3.29, 4.67], "Si90": [5.46, 8.11, 2.62], "Si91": [0.43, 7.6, 2.13], "Si92": [8.14, 11.36, 5.52], "Si93": [6.05, 5.34, 10.33], "Si94": [9.06, 3.79, 0.85], "Si95": [4.32, 8.9, 5.12], "Si96": [8.29, 9.09, 8.79], "Si97": [2.52, 7.18, 6.57], "Si98": [2.87, 3.36, 8.21], "Si99": [8.32, 9.03, 0.45], "Si100": [0.73, 6.69, 10.3], "Si101": [0.03, 8.41, 7.64], "Si102": [8.13, 11.3, 2.59], "Si103": [9.18, 7.32, 6.36], "Si104": [0.88, 10.41, 1.33], "Si105": [5.59, 8.34, 9.97], "Si106": [10.26, 11.23, 7.73], "Si107": [6.69, 2.3, 1.39], "Si108": [5.2, 1.7, 3.16], "Si109": [5.31, 1.65, 8.22], "Si110": [3.7, 10.49, 2.74], "Cl111": [6.98, 4.31, 2.17]}}, "gap_in_hse06_ev": 5.7, "gap_in_r2scan_ev": 4.69, "levels": [{"charges": "+1/0", "above_valence_edge_in_hse06_ev": 1.16, "below_conduction_edge_in_hse06_ev": 4.54, "above_valence_edge_in_r2scan_ev": 0.19, "notes_on_hse06": ["Here the spin changes on the atoms beside the Cl, and hardly on the Cl itself."]}, {"charges": "0/−1", "above_valence_edge_in_hse06_ev": 1.75, "below_conduction_edge_in_hse06_ev": 3.95, "above_valence_edge_in_r2scan_ev": 1.21, "notes_on_hse06": ["Here the spin changes on the atoms beside the Cl, and hardly on the Cl itself."]}], "vertical_levels": [{"from_charge": "+1", "to_charge": "0", "above_valence_edge_in_hse06_ev": 4.84, "below_conduction_edge_in_hse06_ev": 0.86}, {"from_charge": "0", "to_charge": "−1", "above_valence_edge_in_hse06_ev": 3.22, "below_conduction_edge_in_hse06_ev": 2.48}], "u_by_charge_in_hse06_ev": {"0": 0.59}, "states_in_hse06": [{"charge": "+1", "unpaired_electrons": 0, "carriers": "on or beside the defect", "lowest_of_the_charges_tried_at_fermi_levels": "below 1.16 eV", "formation_energy_in_hse06_ev": 0.07, "formation_energy_in_r2scan_ev": 0.61, "correction_included_in_hse06_ev": 0.49, "bonds_of_the_added_Cl": "N at 1.74 Å", "new_bonds_between_anions": ["N7–Cl111 at 1.74 Å"], "other_minima": [{"uncorrected_energy_over_this_in_hse06_ev": 0.94, "unpaired_electrons": 2, "carriers": "some trapped elsewhere in the film"}], "unpaired_electrons_tried_in_either_method": [0, 2], "starts": {"HSE06": 2, "r²SCAN": 24}, "largest_force_ev_per_angstrom": 0.017, "relaxed_positions_of_atoms_that_moved_over_0.15_angstrom": {"O32": [7.73, 3.76, 5.45], "Si81": [7.9, 6.62, 1.33], "Si94": [9.1, 3.65, 0.73], "Cl111": [7.66, 4.61, 3.05]}}, {"charge": "0", "unpaired_electrons": 1, "carriers": "on or beside the defect", "lowest_of_the_charges_tried_at_fermi_levels": "above 1.16 eV and below 1.75 eV", "formation_energy_in_hse06_ev": 1.23, "formation_energy_in_r2scan_ev": 0.8, "bonds_of_the_added_Cl": "Si at 2.14 Å", "atoms_with_most_spin": [{"atom": "N7", "spin": 0.74, "from_the_added_atom_angstrom": 2.6, "bonds": "Si at 1.75, Si at 1.80, Si at 1.84 Å"}, {"atom": "Cl111", "spin": 0.14}], "unpaired_electrons_tried_in_either_method": [1], "starts": {"HSE06": 1, "r²SCAN": 16}, "largest_force_ev_per_angstrom": 0.038, "relaxed_positions_of_atoms_that_moved_over_0.15_angstrom": {"N6": [7.79, 2.91, 0.44], "N7": [9.13, 5.17, 1.77], "N16": [5.69, 8.79, 4.3], "O24": [1.92, 6.87, 2.48], "O28": [11.1, 6.9, 2.82], "O32": [7.83, 3.65, 5.31], "O33": [6.89, 7.74, 2.3], "O35": [1.26, 3.58, 4.88], "O37": [4.42, 7.07, 2.6], "O39": [8.97, 7.61, 1.3], "O43": [8.23, 10.24, 1.34], "O50": [7.18, 5.96, 0.31], "O51": [4.59, 9.51, 6.65], "O64": [7.02, 1.18, 5.38], "O65": [5.17, 4.39, -0.28], "Si74": [3.24, 5.99, 2.75], "Si81": [7.82, 6.47, 1.7], "Si87": [10.68, 5.37, 2.55], "Si90": [5.46, 8.32, 2.65], "Si94": [9.17, 3.66, 0.81], "Si95": [4.24, 9.04, 5.15], "Si99": [8.32, 8.86, 0.51], "Cl111": [6.97, 5.19, 3.18]}}, {"charge": "−1", "unpaired_electrons": 0, "lowest_of_the_charges_tried_at_fermi_levels": "above 1.75 eV", "formation_energy_in_hse06_ev": 2.98, "formation_energy_in_r2scan_ev": 2.0, "correction_included_in_hse06_ev": 0.18, "bonds_of_the_added_Cl": "Si at 2.20 Å", "unpaired_electrons_tried_in_either_method": [0], "starts": {"HSE06": 1, "r²SCAN": 15}, "largest_force_ev_per_angstrom": 0.027, "relaxed_positions_of_atoms_that_moved_over_0.15_angstrom": {"N7": [9.1, 5.29, 1.81], "N12": [6.8, 1.26, 2.7], "N15": [5.0, 2.62, 1.79], "O24": [1.9, 6.9, 2.51], "O32": [7.75, 3.74, 5.32], "O33": [6.87, 7.36, 2.36], "O43": [8.08, 10.43, 1.28], "O62": [9.44, 0.61, 2.72], "O64": [7.08, 1.24, 5.48], "Si107": [6.72, 2.74, 1.74], "Cl111": [6.58, 4.59, 2.92]}}], "notes_on_the_results": {"warnings": ["HSE06 often shares a hole between two O in silica, as at five of our six sites of Al there, where spin resonance finds it on one."]}}